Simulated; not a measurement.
{"formula": "Li4InSbO6", "space_group": "C2", "property": "electric field gradients and quadrupole couplings", "method": {"name": "r²SCAN", "program": "dft", "known_error": "In our tests on 74 crystals, 83 quadrupole couplings of various elements lay typically 10% from the measured ones, and within 25% four times in five, though small ones can be far off."}, "notes": ["The gradients are for atoms at rest. Vzz is the tensor's principal value of largest size. A coupling is the size of eQVzz/h, for the isotope's tabulated quadrupole moment Q (Stone, IAEA, INDC(NDS)-0833, 2021). A site's number counts its element's sites in the structure's order.", "Spin–orbit coupling is left out, which can move the gradients at and beside In and Sb. In our tests it moved some heavy elements' by next to nothing, and Bi's in Bi₂Se₃ by over half.", "The remaining notes are on the crystal's structure and ground state.", "The gap in r²SCAN is typically 20 to 30% too narrow, by our tests."], "caution": "Some of these results are doubtful; see the notes after them.", "structure": {"cell": {"a": 5.321, "b": 9.222, "c": 5.211, "beta": 109.87}, "sites": [["Li", "2a", 0, 0, 0], ["Li", "2a", 0, 0.3188, 0], ["Li", "2a", 0, 0.6411, 0], ["Li", "2b", 0, 0.155, 0.5], ["In", "2b", 0, 0.8214, 0.5], ["Sb", "2b", 0, 0.4877, 0.5], ["O", "4c", 0.2311, 0.4871, 0.2689], ["O", "4c", 0.2274, 0.6432, 0.7382], ["O", "4c", 0.2345, 0.3362, 0.7363]], "relaxed_in": "r²SCAN", "starting_structure": "a calculated one from the Open Quantum Materials Database"}, "values": {"sites": {"Li1": {"Vzz_1e21_V_per_m2": 0.143, "asymmetry": 0.01, "isotope": "7Li", "quadrupole_coupling_size_MHz": 0.138, "highest_NQR_line_MHz": 0.069}, "Li2": {"Vzz_1e21_V_per_m2": 0.094, "asymmetry": 0.6, "isotope": "7Li", "quadrupole_coupling_size_MHz": 0.091, "highest_NQR_line_MHz": 0.048}, "Li3": {"Vzz_1e21_V_per_m2": -0.097, "asymmetry": 0.11, "isotope": "7Li", "quadrupole_coupling_size_MHz": 0.093, "highest_NQR_line_MHz": 0.047}, "Li4": {"Vzz_1e21_V_per_m2": 0.028, "asymmetry": 0.41, "isotope": "7Li", "quadrupole_coupling_size_MHz": 0.027, "highest_NQR_line_MHz": 0.014}, "In": {"Vzz_1e21_V_per_m2": 4.55, "asymmetry": 0.12, "isotope": "115In", "quadrupole_coupling_size_MHz": 84.9, "highest_NQR_line_MHz": 14.1}, "Sb": {"Vzz_1e21_V_per_m2": -1.44, "asymmetry": 0.84, "Vzz_axis": "at 21° to its shortest bond (to O)", "isotope": "121Sb", "quadrupole_coupling_size_MHz": 18.9, "highest_NQR_line_MHz": 5.12}, "O1": {"Vzz_1e21_V_per_m2": 6.59, "asymmetry": 0.82, "isotope": "17O", "quadrupole_coupling_size_MHz": 4.08, "highest_NQR_line_MHz": 1.11}, "O2": {"Vzz_1e21_V_per_m2": 6.37, "asymmetry": 0.87, "isotope": "17O", "quadrupole_coupling_size_MHz": 3.94, "highest_NQR_line_MHz": 1.06}, "O3": {"Vzz_1e21_V_per_m2": 6.46, "asymmetry": 0.84, "isotope": "17O", "quadrupole_coupling_size_MHz": 4.0, "highest_NQR_line_MHz": 1.09}}}, "ground_state": {"method": "r²SCAN", "program": "dft", "energy_above_hull_meV_per_atom": 0, "magnetic_order": "none"}, "notes_on_the_results": {"notes": ["By Löwdin's projections, Sb's p orbital along the axis of Vzz holds 0.61 electrons, and the two across it 0.62 each on average. These counts move charge from anions to cations, so they compare only between sites with like neighbours, and to about 0.03 electron. In our tests an imbalance of under 0.2 electron followed the gradient poorly.", "Where the asymmetry is near 1, Vzz's sign and axis say little."]}, "run_times": {"this_property": ["r²SCAN single point with electric field gradients (12 atoms, 288 k-points): 11 s on 4 vCPUs (AMD EPYC).", "r²SCAN single point (12 atoms, 288 k-points): 15 s on 4 vCPUs (AMD EPYC).", "Together these used 1.7 vCPU-minutes."]}}